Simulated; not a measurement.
{"formula": "BaSrCe2O6", "space_group": "P2_1/m", "property": "effective masses", "method": {"name": "r²SCAN without spin–orbit coupling or phonons, as the bare bands' conductivity masses, averaged over each edge's carriers at 300 K", "program": "The DFT code and BoltzTraP2 26.3.1"}, "notes": ["A carrier's mass is the harmonic mean over directions.", "The distance to the next band is the least at one k-point, among the states within 0.1 eV of the edge.", "A density-of-states mass gives the effective density of states at 300 K, and can lie under the conductivity mass where a band isn't parabolic.", "Values are capped at 50 mₑ. A heavier mass is only rough, and the interpolation's noise can make it far too light.", "The remaining notes are on the crystal's structure and ground state.", "The gap in r²SCAN is typically 20 to 30% too narrow, by our tests."], "caution": "Some of these results are doubtful; see the notes after them.", "values": {"electron_mass_mₑ": "over 50", "electron_masses_by_direction_mₑ": {"along b": "over 50", "at 5° from the normal to the ab plane": "over 50", "at 5° from a": "over 50"}, "electron_density_of_states_mass_mₑ": 43, "effective_density_of_conduction_states_at_300_K_per_cm3": 7.2e+21, "conduction_bottom_at": "Γ", "distance_to_the_next_conduction_band_eV": 0.0, "hole_mass_mₑ": 2.6, "hole_masses_by_direction_mₑ": {"along [101]": 1.6, "along b": 3.7, "along [10−1]": 3.7}, "hole_density_of_states_mass_mₑ": 3.9, "effective_density_of_valence_states_at_300_K_per_cm3": 1.9e+20, "valence_top_at": "Γ", "distance_to_the_next_valence_band_eV": 0.0}, "structure": {"cell": {"a": 6.132, "b": 8.716, "c": 6.204, "beta": 89.9}, "sites": [["Ba", "2e", 0.0078, 0.25, 0.534], ["Sr", "2e", 0.4895, 0.25, 0.0392], ["Ce", "2a", 0, 0, 0], ["Ce", "2d", 0.5, 0, 0.5], ["O", "2e", 0.5803, 0.25, 0.4513], ["O", "2e", 0.8986, 0.25, 0.9853], ["O", "4f", 0.2101, 0.0426, 0.29], ["O", "4f", 0.2946, 0.0555, 0.7952]], "relaxed_in": "r²SCAN", "starting_structure": "a calculated one from the Materials Project"}, "ground_state": {"method": "r²SCAN", "program": "dft", "energy_above_hull_meV_per_atom": 21, "magnetic_order": "none"}, "notes_on_the_results": {"notes": ["Electrons, whose edge lies at Γ: 170 mₑ along b, 230 at 5° from the normal to the ab plane and 470 at 5° from a, with a harmonic mean of 240. Their density-of-states mass, with all bands and valleys, is 43.4 mₑ. At the edge's own wavevector, the next band lies 0.03 eV higher. Among the states within 0.1 eV of the edge, that vertical distance falls to zero.", "The conduction band may be cerium's 4f, which r²SCAN misplaces.", "The remaining notes are on the crystal's structure and ground state.", "Learned potentials relaxed some other structures of this formula and put them higher, and DFT didn't calculate them, so one may still be lower."], "on_the_method": {"known_error": "We have no test on bands as narrow as its electrons', whose masses depend strongly on the functional, and whose real carriers often hop as small polarons."}}, "run_times": {"this_property": ["r²SCAN single point with band energies, 5 runs (20 atoms, 36 k-points): from 13 s (bands at 52 k-points) to 41 s (bands at 261 k-points) on 16 vCPUs (Intel Xeon), summing to 2.6 min.", "BoltzTraP2, band interpolation and Boltzmann transport (20 atoms, 28 bands, 566 irreducible k-points): 8 s on 4 vCPUs (AMD EPYC).", "Together these used 42 vCPU-minutes."]}}